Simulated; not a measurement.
{"formula": "AgSnAsS4", "space_group": "Imma", "property": "large polarons", "method": {"name": "r²SCAN, by Fröhlich's model and Feynman's solution of it, from the band masses, the Born charges and the vibrations at Γ", "program": "dft", "known_error": "In our tests on six simple semiconductors and halides, the electrons' coupling lay within 20% of the value that follows from measurements in five (listed by Devreese, arXiv:cond-mat/0004497) and was half of it in CuCl (whose measured phonon we took from memory), and holes, edges of d or f bands and compounds of Pb, Bi or Po weren't tested."}, "notes": ["The values leave out spin–orbit coupling.", "The remaining notes are on the crystal's structure and ground state.", "r²SCAN puts Cu's and Ag's filled d levels too high, so such a compound's gap is typically 0.6 to 1.1 eV too narrow, and can close."], "caution": "Some of these results are doubtful; see the notes after them.", "structure": {"cell": {"a": 7.584, "b": 7.677, "c": 10.659}, "sites": [["Ag", "4e", 0, 0.25, 0.6339], ["Sn", "4a", 0, 0, 0], ["As", "4c", 0.25, 0.25, 0.25], ["S", "8h", 0, 0.0196, 0.2384], ["S", "8i", 0.2315, 0.25, 0.0051]], "relaxed_in": "r²SCAN", "starting_structure": "a calculated one from the Alexandria database"}, "values": {"electron_frohlich_coupling": null, "electron_polaron_binding_meV": null, "electron_polaron_mass_m_e": null, "hole_frohlich_coupling": null, "hole_polaron_binding_meV": null, "hole_polaron_mass_m_e": null, "mean_longitudinal_polar_phonon_meV": null}, "ground_state": {"method": "r²SCAN", "program": "dft", "energy_above_hull_meV_per_atom": 53, "magnetic_order": "none"}, "notes_on_the_results": {"notes": ["A vibration at Γ is imaginary, at 83i cm⁻¹, so the crystal would distort. That vibration's kinetic energy is 57% As and 42% S. The model can't be solved with that vibration. ε∞, which doesn't depend on the vibrations, is 9.84."]}, "run_times": {"this_property": ["r²SCAN DFPT Γ-point phonons, permittivity and Born charges with their ground state (14 atoms, 4×4×4 k-mesh, further k-points of its own for the field's response): 47 s on 16 vCPUs (AMD EPYC).", "r²SCAN single point with band energies, 2 runs (14 atoms, 4×4×4 k-mesh): 11 s (bands at 56 k-points) and 20 s (bands at 393 k-points) on 16 vCPUs.", "r²SCAN single point with band energies, 4 runs (14 atoms, 4×4×4 k-mesh): from 10 s (bands at 1 k-point) to 18 s (bands at 11 k-points) on 4 vCPUs (Intel Xeon), summing to 54 s.", "Together these used 24 vCPU-minutes."]}}